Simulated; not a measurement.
{"material": "amorphous SiO₂/largely crystalline HfO₂ with an oxide layer of U, at 10.9×10¹⁴ cations/cm²", "family": "thinner and thicker dipole layers between amorphous silica and largely crystalline hafnia", "design": {"dopant": "U", "codopant": null, "share": 50, "cations": 12}, "added_cations_1e14_per_cm2": {"U": 10.88}, "method": "Learned potentials made this structure. NEP89 quenched the two films, and PET-MAD relaxed them, and then, with every mass set to 25 u, melted the middle of the stack at 5000 K, held it at 3200 K for 4.5 ps, cooled it to 1400 K in 9 ps and then to 100 K, and relaxed it. r²SCAN at 500 eV (PAW, Γ point, dipole correction) then relaxed it for up to 12 steps, towards 0.12 eV/Å. Atoms tagged 0 stayed where the potentials put them, and those tagged 2 moved as one body. The undoped stacks' and crystalline oxides' values were calculated beforehand in the DFT code, with the same PAW files. A threshold shift is the vacuum step of a blank, which is the same stack with a layer of HfO₂, less this stack's. The blank's layer has as many cations as this one. What HSE06 adds to the blank is taken from a blank with eight. No cell was tested for whether bonds still join the silica to the hafnia.", "check_against_measurements": "At this dose the method failed its check. With La, Al and Y, mean shifts from the blank were 0.37 V off, where predicting no shift gives 0.29, though the three came out in the measured order. From the stack with no layer, which wasn't the check's zero, they were 0.20 V off. The measured values were interpolated or scaled from other doses, and the other elements and quantities are unchecked at this one. No measured shift was compared for U.", "limits": "There is no silicon channel, gate metal or fixed charge, and the layer was put at the interface by hand. The potentials have no explicit long-range electrostatics. PET-MAD's energies favour large dipoles more than r²SCAN's do, so it probably exaggerates differences between layers. The slab's free faces can set its gap. The melt's height is fixed by an assumed volume for each oxide, which the added thickness mostly repeats.", "note": "This is one small glass. Its step scatters from glass to glass by 0.6 to 1.2 V, depending on the layer, so only the mean of many is a prediction. A state's shares are as the DFT code divides it among the atoms, and another division would give other shares.", "zero_of_the_shifts": "The blank only adds HfO₂ to HfO₂, which should shift nothing, yet its vacuum step lies 0.41 ± 0.05 V from that of the stack with no layer, for an unknown cause. So the zero of these shifts is unsure by about that much, and those from the blank were mostly more negative than the measured ones. This layer's mean shift is negative from the blank and positive from the stack with no layer, so the calculation doesn't show which way it moves a threshold.", "threshold_shift_of_all_cells_V": {"mean": -0.301, "standard_error": 0.068, "cells": 117, "mean_from_the_stack_with_no_layer": 0.096}, "r2SCAN": {"vacuum_step_hafnia_less_silica_eV": -1.686, "slab_gap_eV": 1.601, "highest_filled_state_shares": {"O": 0.91, "Si": 0.03, "Hf": 0.0, "U": 0.06}, "lowest_empty_state_shares": {"O": 0.11, "Si": 0.0, "Hf": 0.0, "U": 0.89}, "threshold_shift_V": -0.145, "largest_force_left_eV_per_angstrom": 0.169, "dopants": {"U": {"effective_coordination_number": 4.25, "oxygen_bond_angstrom": 1.99, "share_of_its_oxygens_on_Si": 0.27, "share_of_its_oxygens_on_Hf": 0.44}}, "Si_O_Si_bridges": 41, "oxygens_on_one_Si": 14, "O_O_bonds": 0}, "structure_from_the_learned_potentials": {"cell_angstrom": [10.5, 10.5, 33.0], "elements": "O Si O Si O O O Si Si Si Si O O O O O O O Si O O O O O O O O Si Si O O O Si Si Si Si O O O O O Si O Si Si O O Si O O O Si Si Si O O Si O O O O O O O O O O Si Si O O Si O O O Hf Hf O O O O Hf Hf O O Hf O O O Hf Hf O Hf O O O O O O Hf Hf Hf O Hf Hf O O O O O O O O O Hf Hf Hf O O O O Hf Hf O O O Hf O O Hf O Hf Hf O Hf O O O O Hf O O O O U O O U U O O O O U U O O U U O O O U O O O U O O O O O O O O O O O O O O O O O O O U O O O U U", "tags": "000111001000100001110011001000101100001100001110000111111100111110111110122111221122221221111121112222111211111111122221222222111121212122122222111111111111111111111111111111111111111111111111", "positions_angstrom": [[5.39, 8.342, 6.051], [2.246, 3.444, 6.135], [2.34, 6.485, 8.119], [3.595, 8.803, 11.137], [8.756, 4.762, 10.976], [2.637, 3.757, 15.158], [1.194, 2.421, 5.417], [0.856, 8.887, 6.634], [8.946, 3.897, 9.659], [4.861, 2.137, 6.75], [2.404, 6.354, 6.49], [0.125, 1.775, 7.742], [9.927, 9.084, 10.159], [1.341, 10.381, 6.196], [5.27, 7.155, 8.367], [6.27, 3.005, 6.762], [5.158, 4.375, 8.61], [3.287, 3.638, 10.294], [1.711, 0.943, 11.11], [5.128, 8.713, 10.575], [3.773, 2.955, 5.842], [7.704, 4.504, 8.645], [6.366, 4.914, 12.131], [6.63, 2.404, 13.121], [3.962, 6.274, 6.121], [1.108, 8.76, 8.231], [2.755, 7.895, 10.132], [6.443, 4.4, 7.614], [5.823, 9.786, 6.665], [7.312, 9.922, 6.076], [8.098, 0.13, 10.913], [1.628, 7.661, 5.895], [5.788, 3.348, 12.162], [9.137, 1.34, 11.347], [0.986, 2.712, 8.722], [5.941, 8.342, 9.222], [6.418, 5.698, 6.622], [5.719, 9.681, 8.294], [2.769, 10.213, 11.165], [0.065, 8.446, 12.709], [4.353, 1.982, 8.301], [0.433, 1.247, 6.239], [5.031, 0.62, 6.191], [8.786, 10.09, 6.629], [9.862, 9.01, 17.022], [0.72, 7.058, 14.808], [3.729, 8.255, 12.644], [1.553, 7.498, 9.133], [9.752, 8.802, 6.366], [9.444, 0.815, 5.777], [1.853, 4.984, 5.8], [2.924, 3.451, 11.877], [10.101, 7.898, 11.222], [4.168, 7.531, 14.02], [0.144, 0.696, 11.366], [3.22, 6.22, 14.178], [10.103, 8.106, 14.267], [5.663, 2.744, 10.631], [0.121, 3.906, 9.37], [8.699, 10.322, 8.244], [7.517, 8.342, 9.475], [0.892, 0.485, 20.266], [8.593, 7.354, 11.491], [0.483, 6.906, 10.239], [1.744, 1.651, 9.664], [2.088, 3.343, 7.734], [3.222, 10.015, 19.845], [8.499, 9.635, 9.688], [4.584, 3.132, 9.461], [8.785, 2.343, 10.088], [8.415, 8.327, 17.181], [5.295, 6.881, 6.765], [0.682, 5.522, 21.638], [7.777, 0.573, 27.578], [7.449, 9.323, 25.765], [5.054, 9.226, 20.052], [2.656, 0.607, 21.528], [1.539, 7.922, 20.046], [10.218, 0.578, 27.528], [4.92, 9.33, 25.569], [5.925, 7.497, 23.918], [10.201, 5.834, 23.417], [1.086, 4.073, 26.054], [2.526, 4.072, 27.58], [4.967, 7.578, 27.527], [8.923, 5.823, 27.154], [4.488, 9.776, 22.01], [7.777, 4.073, 27.583], [2.2, 2.323, 25.766], [10.386, 2.556, 23.376], [7.715, 6.806, 20.851], [1.901, 4.602, 12.317], [7.853, 4.409, 18.477], [8.337, 9.587, 23.319], [2.527, 0.572, 27.58], [2.141, 5.213, 19.534], [6.775, 6.126, 19.12], [6.208, 3.977, 23.942], [7.449, 2.324, 25.767], [3.671, 5.822, 27.155], [3.672, 9.322, 27.154], [6.336, 4.075, 26.055], [6.006, 2.488, 21.756], [5.423, 2.208, 19.672], [6.079, 9.3, 23.095], [2.199, 9.323, 25.766], [1.333, 9.371, 22.314], [6.094, 0.388, 19.797], [9.051, 2.14, 21.91], [8.681, 3.379, 16.888], [10.152, 9.277, 15.424], [0.398, 0.67, 23.842], [6.521, 5.577, 22.019], [5.733, 7.052, 14.165], [4.929, 2.179, 23.466], [1.086, 0.573, 26.055], [8.923, 2.324, 27.156], [10.218, 4.078, 27.524], [10.172, 2.33, 25.57], [4.504, 6.12, 17.085], [7.778, 7.573, 27.58], [1.087, 7.573, 26.052], [8.922, 9.323, 27.154], [2.527, 7.572, 27.578], [10.171, 9.332, 25.568], [10.17, 5.832, 25.569], [7.604, 3.719, 21.953], [9.027, 7.17, 22.493], [6.189, 0.626, 23.945], [1.471, 9.627, 18.828], [2.199, 5.822, 25.766], [5.091, 5.644, 23.41], [6.336, 7.573, 26.054], [1.027, 4.194, 23.907], [6.336, 0.573, 26.054], [5.892, 3.146, 15.474], [7.45, 5.822, 25.768], [10.218, 7.578, 27.525], [9.811, 5.185, 18.413], [3.672, 2.322, 27.156], [4.922, 2.329, 25.572], [4.967, 4.077, 27.527], [4.968, 0.575, 27.526], [4.92, 5.832, 25.57], [2.475, 4.373, 21.742], [5.15, 8.964, 17.879], [8.513, 4.89, 20.58], [9.355, 1.196, 19.868], [4.537, 5.608, 18.867], [4.284, 3.533, 12.741], [3.914, 8.555, 15.257], [10.186, 2.672, 19.16], [2.516, 10.136, 17.264], [8.16, 5.764, 12.655], [0.567, 3.537, 16.951], [3.621, 2.114, 20.648], [3.27, 1.198, 23.311], [10.147, 9.25, 23.061], [6.89, 7.582, 15.938], [8.192, 0.902, 15.283], [6.591, 8.46, 21.283], [10.039, 10.292, 18.049], [4.307, 3.166, 16.366], [2.987, 3.436, 17.664], [4.565, 4.483, 20.422], [0.046, 3.775, 14.835], [0.46, 6.458, 19.424], [0.629, 1.783, 16.764], [3.965, 1.112, 15.343], [0.691, 7.52, 23.98], [5.749, 3.836, 18.168], [8.018, 4.424, 14.286], [2.25, 2.02, 12.185], [9.093, 2.056, 12.781], [8.964, 4.167, 23.425], [1.123, 5.278, 16.692], [4.327, 7.289, 19.873], [7.516, 2.754, 19.674], [0.546, 8.066, 17.689], [3.768, 3.914, 23.291], [8.818, 10.194, 20.704], [9.329, 7.508, 19.821], [10.055, 5.71, 13.026], [4.86, 1.456, 17.722], [1.353, 2.652, 21.858], [8.572, 7.499, 14.319], [4.42, 10.177, 16.517], [3.395, 6.047, 22.238], [6.463, 9.345, 15.55], [7.298, 5.881, 16.516], [8.178, 2.566, 14.671], [1.428, 5.217, 14.238]]}, "structure_after_r2SCAN": {"cell_angstrom": [10.5, 10.5, 33.0], "elements": "O Si O Si O O O Si Si Si Si O O O O O O O Si O O O O O O O O Si Si O O O Si Si Si Si O O O O O Si O Si Si O O Si O O O Si Si Si O O Si O O O O O O O O O O Si Si O O Si O O O Hf Hf O O O O Hf Hf O O Hf O O O Hf Hf O Hf O O O O O O Hf Hf Hf O Hf Hf O O O O O O O O O Hf Hf Hf O O O O Hf Hf O O O Hf O O Hf O Hf Hf O Hf O O O O Hf O O O O U O O U U O O O O U U O O U U O O O U O O O U O O O O O O O O O O O O O O O O O O O U O O O U U", "tags": "000111001000100001110011001000101100001100001110000111111100111110111110122111221122221221111121112222111211111111122221222222111121212122122222111111111111111111111111111111111111111111111111", "positions_angstrom": [[5.39, 8.342, 6.051], [2.246, 3.444, 6.135], [2.34, 6.485, 8.119], [3.584, 8.782, 11.122], [8.8, 4.9, 10.917], [2.441, 3.54, 15.142], [1.194, 2.421, 5.417], [0.856, 8.887, 6.634], [8.95, 3.934, 9.657], [4.861, 2.137, 6.75], [2.404, 6.354, 6.49], [0.125, 1.775, 7.742], [9.919, 9.112, 10.212], [1.341, 10.381, 6.196], [5.27, 7.155, 8.367], [6.27, 3.005, 6.762], [5.158, 4.375, 8.61], [3.22, 3.682, 10.249], [1.696, 0.923, 11.103], [5.122, 8.705, 10.58], [3.773, 2.955, 5.842], [7.704, 4.504, 8.645], [6.398, 4.762, 11.968], [6.394, 2.317, 13.146], [3.962, 6.274, 6.121], [1.108, 8.76, 8.231], [2.76, 7.848, 10.137], [6.443, 4.4, 7.614], [5.823, 9.786, 6.665], [7.312, 9.922, 6.076], [8.065, 0.141, 10.886], [1.628, 7.661, 5.895], [5.667, 3.29, 12.12], [9.09, 1.333, 11.367], [0.986, 2.712, 8.722], [5.941, 8.342, 9.222], [6.418, 5.698, 6.622], [5.719, 9.681, 8.294], [2.71, 10.158, 11.15], [0.054, 8.35, 12.75], [4.353, 1.982, 8.301], [0.433, 1.247, 6.239], [5.031, 0.62, 6.191], [8.786, 10.09, 6.629], [9.732, 8.795, 17.003], [0.634, 6.932, 14.877], [3.691, 8.221, 12.632], [1.553, 7.498, 9.133], [9.752, 8.802, 6.366], [9.444, 0.815, 5.777], [1.853, 4.984, 5.8], [2.855, 3.458, 11.825], [10.081, 7.888, 11.231], [4.112, 7.341, 13.908], [0.122, 0.759, 11.413], [3.1, 6.072, 14.018], [10.038, 7.985, 14.28], [5.532, 2.645, 10.625], [0.121, 3.906, 9.37], [8.699, 10.322, 8.244], [7.52, 8.335, 9.479], [0.965, 0.195, 20.15], [8.557, 7.388, 11.541], [0.461, 6.918, 10.237], [1.725, 1.636, 9.663], [2.088, 3.343, 7.734], [3.208, 9.54, 19.741], [8.494, 9.636, 9.682], [4.527, 3.14, 9.436], [8.746, 2.421, 10.192], [8.27, 8.156, 17.156], [5.295, 6.881, 6.765], [0.559, 5.188, 21.538], [7.686, 0.202, 27.531], [7.357, 8.952, 25.717], [5.041, 8.765, 19.976], [2.666, 0.133, 21.482], [1.584, 7.468, 19.818], [10.126, 0.207, 27.48], [4.829, 8.958, 25.521], [5.817, 7.133, 23.878], [10.131, 5.479, 23.39], [0.995, 3.702, 26.006], [2.435, 3.701, 27.532], [4.876, 7.207, 27.479], [8.831, 5.452, 27.106], [4.461, 9.384, 21.912], [7.685, 3.702, 27.535], [2.108, 1.952, 25.718], [10.343, 2.182, 23.326], [7.666, 6.394, 20.838], [1.714, 4.478, 12.309], [7.734, 3.945, 18.549], [8.214, 9.207, 23.306], [2.436, 0.201, 27.532], [2.179, 4.787, 19.564], [6.676, 5.711, 19.113], [6.111, 3.595, 23.889], [7.358, 1.954, 25.719], [3.58, 5.452, 27.107], [3.581, 8.951, 27.106], [6.245, 3.704, 26.007], [6.038, 2.055, 21.727], [5.479, 1.654, 19.689], [6.032, 8.916, 23.057], [2.108, 8.952, 25.718], [1.177, 8.984, 22.137], [6.164, -0.147, 19.714], [8.991, 1.834, 21.881], [8.528, 3.215, 16.825], [10.041, 9.15, 15.434], [0.304, 0.285, 23.767], [6.461, 5.262, 22.08], [5.675, 6.863, 14.001], [4.817, 1.767, 23.407], [0.994, 0.202, 26.007], [8.831, 1.953, 27.108], [10.126, 3.708, 27.476], [10.08, 1.959, 25.522], [4.115, 5.174, 17.109], [7.686, 7.202, 27.532], [0.995, 7.202, 26.004], [8.831, 8.952, 27.107], [2.435, 7.201, 27.53], [10.079, 8.961, 25.52], [10.079, 5.461, 25.521], [7.481, 3.388, 22.157], [8.921, 6.783, 22.494], [6.088, 0.25, 23.893], [1.441, 9.279, 18.753], [2.108, 5.451, 25.718], [4.965, 5.302, 23.39], [6.245, 7.202, 26.006], [0.982, 3.86, 23.828], [6.244, 0.202, 26.006], [5.725, 3.085, 15.6], [7.358, 5.451, 25.72], [10.126, 7.207, 27.477], [9.685, 4.77, 18.508], [3.58, 1.951, 27.108], [4.83, 1.958, 25.524], [4.875, 3.706, 27.479], [4.876, 0.204, 27.478], [4.829, 5.461, 25.522], [2.354, 4.071, 21.763], [5.116, 8.49, 17.764], [8.275, 4.372, 20.6], [9.393, 0.832, 19.893], [4.458, 5.174, 18.998], [4.199, 3.666, 12.69], [3.894, 8.229, 15.262], [10.162, 2.274, 19.021], [2.401, 9.821, 17.155], [8.064, 5.753, 12.616], [0.397, 3.185, 16.845], [3.694, 1.593, 20.654], [3.188, 0.741, 23.291], [10.035, 8.875, 23.016], [6.733, 7.447, 15.883], [7.838, 0.836, 15.316], [6.563, 8.045, 21.24], [9.98, 10.025, 18.067], [4.097, 2.861, 16.395], [2.648, 2.682, 17.561], [4.438, 4.172, 20.676], [-0.124, 3.751, 14.818], [0.447, 6.065, 19.232], [0.188, 1.505, 16.324], [3.927, 0.854, 15.328], [0.611, 7.17, 23.908], [5.572, 3.388, 18.379], [7.864, 4.36, 14.17], [2.333, 1.97, 12.151], [8.923, 1.929, 12.849], [8.923, 3.796, 23.509], [1.032, 4.96, 16.865], [4.283, 6.859, 19.956], [7.551, 2.122, 19.428], [0.385, 7.782, 17.622], [3.677, 3.52, 23.251], [9.071, 9.799, 20.879], [9.328, 7.044, 19.845], [9.966, 5.631, 13.072], [4.804, 1.058, 17.69], [1.306, 2.306, 21.818], [8.497, 7.392, 14.323], [4.341, 9.873, 16.494], [3.185, 5.755, 22.396], [6.341, 9.218, 15.473], [7.049, 5.757, 16.422], [7.929, 2.48, 14.654], [1.312, 5.092, 14.252]]}, "run_times": ["melt and quench of 2 cells with the learned potential PET-MAD, 64 runs (192 atoms): 3,184 to 7,906 s each on 4 vCPUs (AMD EPYC, Intel Xeon).", "r²SCAN relaxation, 128 runs (192 atoms): 1,016 to 10,690 s each on 16 vCPUs (AMD EPYC, Intel Xeon).", "HSE06 single point, 4 runs (192 atoms): 844 to 1,442 s each on 16 vCPUs (AMD EPYC)."]}